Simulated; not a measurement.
{"formula": "BaGeN", "space_group": "C2/m", "property": "relaxed structure and formation energy", "method": {"name": "r²SCAN", "program": "dft", "known_error": "On compounds other than oxides and halides in our tests, it missed measured formation enthalpies by 0.06 eV per atom and volumes by 1.6% on average. Its competing phases and elements may have used any of our builds. Put on one zero, their energies agreed within 0.13 meV per atom in nine of ten, but about one magnetic run in fifty ended in another state."}, "notes": ["A learned potential took the relaxation's first steps, and DFT finished it. No distortion of lower symmetry was looked for, except any that an order of spins or orbitals brings, so the crystal may be unstable against one.", "The hull is built from a list of measured and predicted phases of these elements, in the same method. Most of those were relaxed by a learned potential and then loosely by DFT, which in a few left the potential's cell as it was.", "The states at the Fermi level are averaged over about 0.1 eV.", "The formation energy is relative to bcc Ba, diamond Ge and N₂ molecules.", "Our list of phases has no other structure of this formula, so none was compared."], "caution": "Some of these results are doubtful; see the notes after them.", "structure": {"cell": {"a": 7.392, "b": 4.207, "c": 9.162, "beta": 101.19}, "sites": [["Ba", "4i", 0.0781, 0, 0.3016], ["Ge", "4i", 0.32, 0, 0.9478], ["N", "4i", 0.4205, 0, 0.4632]], "relaxed_in": "r²SCAN", "before_relaxation": {"source": "a calculated one from the Alexandria database", "space_group": "C2/m", "cell": {"a": 7.486, "b": 4.231, "c": 9.265, "beta": 101.64}, "sites": [["Ba", "4i", 0.0823, 0, 0.3034], ["Ge", "4i", 0.3199, 0, 0.95], ["N", "4i", 0.4216, 0, 0.4621]]}}, "values": {"formation_energy_eV_per_atom": -0.629, "energy_above_hull_meV_per_atom": 77, "cohesive_energy_eV_per_atom": 4.2, "band_gap_eV": 0.0, "states_at_fermi_level_per_eV_per_atom": 0.13, "unenhanced_sommerfeld_coefficient_mJ_per_K2_per_mol_of_atoms": 0.31, "density_g_per_cm3": 5.32, "volume_Å3_per_atom": 23.29, "magnetic_order": "antiferromagnetic", "kind_of_order_is_decided_in_this_method": true, "net_moment_μB_per_formula_unit": 0.0, "dimensions_of_bonding": 3, "is_polar": false, "nearest_neighbours_Å": {"N–N": 1.24, "Ge–Ge": 2.61, "Ba–N": 2.67}, "neighbours": {"Ba": "5 N (1 at 2.67, 2 at 2.94 and 2 at 3.01 Å) and 3 Ge (2 at 3.30 and 1 at 3.36 Å) [3 more Ge at 3.99 to 4.02 Å]", "Ge": "3 Ge (2 at 2.61 and 1 at 2.65 Å) and 3 Ba (2 at 3.30 and 1 at 3.36 Å) [3 more Ba at 3.99 to 4.02 Å]", "N": "1 N at 1.24 Å and 5 Ba (1 at 2.67, 2 at 2.94 and 2 at 3.01 Å)"}, "lowest_mixture_of_other_formulas": [{"formula": "BaGeN2", "space_group": "Cmce", "share_of_atoms": 0.444, "formation_energy_eV_per_atom": -0.687, "structure_is_by_analogy": true}, {"formula": "Ba3Ge2N2", "space_group": "P2_1/m", "share_of_atoms": 0.389, "formation_energy_eV_per_atom": -0.759, "structure_is_from": "the Materials Project"}, {"formula": "BaGe2", "space_group": "Pnma", "share_of_atoms": 0.167, "formation_energy_eV_per_atom": -0.631, "structure_is_from": "the Materials Project"}], "energy_above_that_mixture_meV_per_atom": 77}, "notes_on_the_results": {"notes": ["Through its 5 N, Ba shares a face with 1 Ba, edges with 6 Ba, and corners with 4 Ba (Ba–N–Ba 98°). That count leaves out Ge.", "Only some starts reach its moments, and DFT often gives such a metal moments that the real one lacks, so this one's may not be real.", "It has no gap, as the valence and conduction bands overlap, by at least 0.22 eV.", "Its bands, in r²SCAN, touch or overlap only slightly, and that functional can close a real gap."]}, "run_times": {"relaxation_and_ground_state": ["The learned potential PET-MAD, first guess at the structure, which DFT may not use (6 atoms): 15 s on 4 vCPUs (AMD EPYC).", "r²SCAN single point, 8 runs (6 atoms): from 8 s (288 k-points, light settings) to 24 s (720 k-points) on 4 vCPUs (AMD EPYC), summing to 1.8 min.", "r²SCAN single point, 6 runs (12 atoms, spin-polarised): from 9 s (144 k-points, light settings) to 18 s (384 k-points) on 16 vCPUs (AMD EPYC), summing to 77 s.", "r²SCAN relaxation, 4 runs: from 8 s (6 atoms, 288 k-points, 6 steps) to 31 s (12 atoms, 384 k-points, spin-polarised, 5 steps) on 16 vCPUs (AMD EPYC), summing to 76 s.", "r²SCAN single point with band energies, 2 runs (12 atoms, 384 k-points, spin-polarised): 17 s (bands at 24 k-points) and 29 s (bands at 251 k-points) on 16 vCPUs (AMD EPYC).", "Together these used 61 vCPU-minutes."]}}